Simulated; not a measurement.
{"formula": "Sr3WO6", "space_group": "P2_1/c", "property": "point defect", "of": {"defect": "Nb on W's site"}, "method": {"name": "r²SCAN supercell at one k-point, searched from several starting structures in PBEsol, relaxed in VASP, given its energies by single points in our DFT code, corrected for its size, and set against HSE06's band edges", "program": "VASP 6.6.1 for the supercells' structures, with our DFT code for their energies, our DFT code for the band edges and the permittivity, and pydefect 0.10.1 for the correction", "known_error": "Twenty-four acceptors' levels were 0.26 eV from measured ones on average, and mostly too deep; formation energies were 0.5 eV off for Schottky and Frenkel pairs, nearly all in halides, and a like calculation of neutral oxygen vacancies was 0.8 eV off. All those tests but the oxygen vacancies' had VASP's energies for the supercells, and not our DFT code's. The cells weren't relaxed again in our DFT code, which would usually change the energies only slightly."}, "notes": ["Charges from +1 to −1 were calculated, in a supercell of 80 atoms whose images lie 11.6 Å apart. There, at one mean-value k-point, away from Γ, VASP relaxed eleven defect structures with PBEsol, and then, with r²SCAN, the best at each charge that the defect held. A relaxation stops, often at its first step in the second functional, once it is predicted to gain under 4 meV more in the first or 8 meV in the second, and that gain is counted. One that runs out of steps may have up to 50 meV left. The size correction (after Kumagai and Oba) uses a static permittivity of 18 to 25 by axis.", "Where Nb has a partly filled d or f shell, its levels are less sure, since r²SCAN misplaces such a shell.", "This Nb has no valence electron left to give once the defect's charge is −1, so at +1 the further holes are on the host's atoms. Only the nearest neighbours are listed, so longer bonds may be left out. In such a compound of W, HSE06's gap may be too wide as well as too narrow, and the levels' depths err with it. The edges' error also passes into the formation energies of charged states, and of those with a shallow or localised carrier.", "The remaining notes are on the crystal's structure and ground state.", "In a wide-gap oxide of Ti, V, Nb, Ta, Mo or W, the gap in r²SCAN is typically 0 to 15% below the measured edge of absorption, by our tests."], "caution": "Some of these results are doubtful; see the notes after them.", "structure": {"cell": {"a": 5.821, "b": 6.07, "c": 10.18, "beta": 124.89}, "sites": [["Sr", "2a", 0, 0, 0], ["Sr", "4e", 0.2314, 0.0519, 0.7454], ["W", "2d", 0.5, 0, 0.5], ["O", "4e", 0.1858, 0.1731, 0.4552], ["O", "4e", 0.2697, 0.7371, 0.4355], ["O", "4e", 0.385, 0.0467, 0.2828]], "relaxed_in": "r²SCAN", "starting_structure": "a calculated one from the Materials Project"}, "values": {"host_band_gap_eV": 4.53, "stable_charges": [-1], "further_charges_may_be_stable": true, "transition_levels": [], "formation_energy_with_fermi_level_at_valence_band_top_eV": {"-1": 2.37}, "formation_energy_with_fermi_level_in_mid_gap_eV": 0.1, "growth_for_these_energies": {"favours_the_defect": "most", "chemical_potentials_from_elements_at_0_K_eV": {"Nb": -9.09, "W": -8.53}, "in_equilibrium_with": ["O₂ gas at 1000 K and 1 bar", "solid Sr₆Nb₂O₁₁ from Alexandria"]}}, "ground_state": {"method": "r²SCAN", "program": "our DFT code", "energy_above_hull_meV_per_atom": 6, "magnetic_order": "none"}, "notes_on_the_results": {"notes": ["Aligned by the mean electrostatic potential, HSE06's valence-band top lies 0.74 eV below r²SCAN's, and its conduction-band bottom 0.38 eV above r²SCAN's, whose gap is 3.41 eV with the supercell's settings. These values leave out spin–orbit coupling, which narrows the ground state's gap by 0.05 eV. Unless it is said below, a deep level stays put while those edges move, so its depth changes by that edge's shift.", "The formation energies and levels are from single points in our DFT code with r²SCAN, at the same k-point, on the structures that VASP relaxed: the perfect cell's and the defect's at charges of +1, 0 and −1. The elements' energies are our DFT code's too, as the chemical potentials are. The structures, the spins, the orbitals that decide which states count and the relaxation that follows a capture are VASP's. So are r²SCAN's own gap and band edges above.", "At a charge of −1, it has 6 O at 2.00 to 2.03 Å, where W had 6 O at 1.93 Å. At a charge of +1, it has 6 O at 1.89 to 2.20 Å, where W had 6 O at 1.93 Å, and one O atom has moved 0.9 Å off its site, and two O have formed a bond of 1.51 Å.", "The following capture's numbers are only for information, and aren't settled, since the energy of one of its two charges isn't. At a charge of 0 the defect can capture an electron from the conduction-band bottom, which frees 3.57 eV. The atoms then move, by 4.7 amu^½ Å in mass-weighted distance, and give 1.58 eV to phonons, so the emission peaks at 1.99 eV. Of that relaxation, 0.37 eV is the correction for the cell's size, mostly for the ions' polarisation beyond it. The motion and its forces are only those within the cell. By the forces that set off that motion, the phonons' mean energy is 50 meV, and so the Huang–Rhys factor is 32. That makes the band 0.66 eV wide at half its height in the cold, and 0.76 eV at 300 K. The two states' parabolas cross 0.62 eV up, which is the classical barrier to capture without light. Any error in HSE06's gap passes into these energies. This capture is at the level (0/−1), 0.96 eV above the valence-band top and 3.57 eV below the conduction-band bottom. That isn't among the levels above, since the state at a charge of 0 misses being stable by 0.13 eV where it comes nearest. In that state, with one unpaired electron and 88% of the atoms' spin on two O, it has 6 O at 1.93 to 2.12 Å, where W had 6 O at 1.93 Å.", "At a charge of +1, but for the move of the valence-band top to HSE06's, holes are bound hardly more deeply than in the perfect crystal, if at all, and may lie on the host. So that charge isn't counted. Whether a charge more positive than −1 is stable isn't known, since that turns on an energy that this method can't give.", "These numbers aren't settled, and are only for information. With the Fermi level at the valence-band top, the formation energy came out at 0.17 eV at a charge of +1 and 1.40 eV at 0. Counted from the valence-band top, the runs put the level (+1/−1) at 1.10 eV.", "O₂ is taken as no richer than at 1000 K and 1 bar, and all else is at 0 K. With the Fermi level less than 2.16 eV below the conduction-band bottom its energy is below zero, so it would form until it had pushed the Fermi level back.", "The remaining notes are on the crystal's structure and ground state.", "The crystal lies 6 meV per atom above another structure of this formula, one from the Materials Project in space group P1."]}, "run_times": {"this_property": ["Our DFT code, r²SCAN single point (20 atoms, 36 k-points): 14 s on 4 vCPUs (AMD EPYC).", "Our DFT code, HSE06 single point with band energies (20 atoms, 24 k-points, bands at 5 k-points): 94 s on 16 vCPUs (AMD EPYC).", "Our DFT code, r²SCAN single point with band energies (20 atoms, 64 k-points, bands at 4 k-points): 21 s on 4 vCPUs (AMD EPYC).", "Our DFT code, r²SCAN DFPT Γ-point phonons, permittivity and Born charges with their ground state (20 atoms, 36 k-points, further k-points of its own for the field's response): 51 s on 16 vCPUs (AMD EPYC).", "pydefect, finite-size charge corrections, 12 runs: 2 to 3 s each on 4 vCPUs (AMD EPYC), summing to 26 s.", "Our DFT code, r²SCAN single point, 4 runs (80 atoms, 1 k-point): from 45 s to 78 s (spin-polarised) on 4 vCPUs (Intel Xeon), summing to 4.2 min.", "Its runs, timed or not, include those on the perfect crystal, and any on an element, but not those behind its hull of competing phases."]}}